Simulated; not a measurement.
{"formula": "UBr3F", "space_group": "C2/m", "property": "effective masses", "method": {"name": "r²SCAN+rVV10 without spin–orbit coupling or phonons, as the bare bands' conductivity masses, averaged over each edge's carriers at 300 K", "program": "The DFT code and BoltzTraP2 26.3.1"}, "notes": ["The layers lie in the ab plane.", "A carrier's mass is the harmonic mean over directions.", "The distance to the next band is the least at one k-point, among the states within 0.1 eV of the edge.", "A density-of-states mass is that of one band with both spins which would hold as many carriers.", "The moments are held in their order, which a real crystal may have lost at 300 K. Another order, even of nearly the same energy, can halve or double a heavy mass.", "In reality an actinide's 5f bands are much changed by spin–orbit coupling and by correlation, which are left out, so the figures for any edge that is made of them are only a rough guide.", "Coordinates of k are in the reciprocal axes of the conventional cell.", "The remaining notes are on the crystal's structure and ground state.", "A partly filled 5f shell has several states in r²SCAN, and a calculation can end in one that is up to 0.1 eV per atom above the lowest, with another gap and another ranking of the magnetic orders.", "The ground state's moments on uranium are the spins alone, without the orbital moments that spin–orbit coupling brings. The real moments on uranium, and their order, may be quite different, or they may vanish.", "r²SCAN puts the filled 5f levels of uranium too high and the empty ones too low, so the real gap may be much wider than r²SCAN's, as it was by 1.5 to 2 eV in our tests of three dioxides.", "With spin–orbit coupling a gap in r²SCAN+rVV10 is usually too narrow, so it needn't be nearer the real one than the gap without.", "r²SCAN+rVV10 can choose the wrong magnetic order, or give one to a crystal that really has none."], "caution": "Some of these results are doubtful; see the notes after them.", "values": {"electron_mass_mₑ": 12, "electron_masses_by_direction_mₑ": {"at 5° from c": 8.1, "along b": 9.7, "at 5° from the normal to the bc plane": 38}, "electron_mass_within_layers_mₑ": 11, "electron_density_of_states_mass_mₑ": 7.3, "effective_density_of_conduction_states_at_300_K_per_cm3": 4.9e+20, "conduction_bottom_at": "zone-boundary point k = (0, 0, 0.5)", "distance_to_the_next_conduction_band_of_its_spin_eV": 0.0, "distance_to_the_conduction_bottom_of_the_other_spin_eV": 0.73, "hole_mass_mₑ": 13, "hole_masses_by_direction_mₑ": {"at 3° from a": 8.9, "along b": 14, "at 3° from the normal to the ab plane": 21}, "hole_mass_within_layers_mₑ": 11, "hole_density_of_states_mass_mₑ": 7.4, "effective_density_of_valence_states_at_300_K_per_cm3": 5.1e+20, "valence_top_at": "near k = (0, 0.25, 0)", "distance_to_the_next_valence_band_of_its_spin_eV": 0.0, "distance_to_the_valence_top_of_the_other_spin_eV": 1.16}, "structure": {"cell": {"a": 11.034, "b": 8.849, "c": 7.993, "beta": 131.45}, "sites": [["U", "4i", 0.1655, 0, 0.4217], ["Br", "4i", 0.1853, 0, 0.7896], ["Br", "8j", 0.0481, 0.3067, 0.2958], ["F", "4i", 0.1702, 0, 0.1736]], "relaxed_in": "r²SCAN+rVV10", "starting_structure": "a calculated one from the Alexandria database"}, "ground_state": {"method": "r²SCAN+rVV10", "program": "dft", "energy_above_hull_meV_per_atom": 32, "magnetic_order": "ferromagnetic", "kind_of_order_is_decided_in_this_method": false}, "notes_on_the_results": {"notes": ["HSE06 puts the valence top at Γ, so the holes' masses may differ from these.", "The gap of these bands, 1.11 eV, is well under HSE06's, 3.03, so their edges may be other states than the real ones, or have other shapes.", "The remaining notes are on the crystal's structure and ground state.", "The magnetic order is undecided, since the lowest states are too close to rank with confidence.", "The gap depends on the order: in r²SCAN+rVV10 and on the same k-points, another state, with opposed spins and no net moment, has a gap that is 0.08 eV wider."], "on_the_method": {"known_error": "We have no test on magnets or on bands as narrow as its electrons' and holes', whose masses depend strongly on the functional, and whose real carriers often hop as small polarons."}}, "run_times": {"this_property": ["r²SCAN+rVV10 single point with band energies, 6 runs (10 atoms, 192 k-points, spin-polarised): from 19 s (bands at 1 k-point) to 59 s (bands at 320 k-points) on 16 vCPUs (Intel Xeon), summing to 4.2 min.", "BoltzTraP2, band interpolation and Boltzmann transport (10 atoms, 10 bands, 416 irreducible k-points): 6 s on 4 vCPUs (AMD EPYC).", "Together these used 67 vCPU-minutes."]}}